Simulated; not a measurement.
{"formula": "Fe3Pd4", "space_group": "C2/m", "property": "Bader charges", "method": {"name": "r²SCAN, with Bader's analysis of the density", "program": "our DFT code", "known_error": "In our tests on over 100 crystals, our DFT code's and VASP's mean charges of an element differed by 0.01 e in the median, and by about 0.3 e at most, in perchlorates, where our DFT code's match a calculation with all the electrons."}, "notes": ["Sites are numbered by element in the order of the structure's list, and are given only where an element's atoms differ by 0.05 e or more.", "A Bader charge is not an oxidation state: in a salt it's usually smaller, and in an alloy it also counts how the atoms share the space.", "Our own script averages the atoms' charges, and gives any maximum of the density on a bond between two like atoms of a non-metal or metalloid to those atoms.", "Electrons between the atoms, as in an electride, count as an atom's unless the density has a maximum there.", "The remaining notes are on the crystal's structure and ground state.", "r²SCAN puts the magnetic metals Cr, Fe and Co too low in energy beside many of their compounds, so one that has been made can seem unstable, most of all where that element is among its competing phases.", "r²SCAN can give a metal moments that are too large, or that the real one lacks, and can choose the wrong order."], "structure": {"cell": {"a": 8.71, "b": 3.814, "c": 5.893, "beta": 94.54}, "sites": [["Fe", "2a", 0, 0, 0], ["Fe", "4i", 0.2748, 0, 0.857], ["Pd", "4i", 0.1456, 0, 0.4151], ["Pd", "4i", 0.4346, 0, 0.2645]], "relaxed_in": "r²SCAN", "starting_structure": "a calculated one from the Alexandria database"}, "values": {"mean_charges_e": {"Fe": 0.53, "Pd": -0.4}, "charges_of_unlike_sites_e": {"Pd1": -0.32, "Pd2": -0.47}, "mean_basin_volumes_Å3": {"Fe": 11.2, "Pd": 16.0}}, "ground_state": {"method": "r²SCAN", "program": "our DFT code", "energy_above_hull_meV_per_atom": 34, "magnetic_order": "ferromagnetic"}, "run_times": {"this_property": ["Our DFT code, r²SCAN single point with Bader charges (7 atoms, 960 k-points, spin-polarised): 49 s on 16 vCPUs (AMD EPYC)."]}}